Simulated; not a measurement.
{"formula": "Li2Sn(OH)6", "space_group": "P2_1/c", "property": "electronic permittivity and Born charges", "method": {"name": "HSE06 perturbation theory, with the ions held, on the structure from r²SCAN", "program": "dft", "known_error": "In our tests of HSE06 on 19 crystals without moments, the electronic permittivity was typically 2% from the measured one, and at worst 35% too low, but no tested crystal was molecular or hydrogen-bonded."}, "notes": ["The indices and the reflectance, at normal incidence, hold well below the gap and above the vibrations, and the polarisability is by Clausius and Mossotti's relation. A single permittivity is a mean over directions, and the single index and the reflectance follow from the mean electronic permittivity. The principal indices are listed lowest first, and the birefringence is their spread.", "Tensors have x along a and y in the plane of a and b, and a Born tensor is that of the atom at its site's listed position, with a row for each direction of the field. An element's sites are numbered in the structure's order.", "The structure's stability wasn't tested in HSE06.", "The values leave out spin–orbit coupling.", "The remaining notes are on the crystal's structure and ground state.", "The gap in r²SCAN is typically 20 to 30% too narrow, by our tests."], "structure": {"cell": {"a": 5.147, "b": 5.412, "c": 9.969, "beta": 113.88}, "sites": [["Li", "4e", 0.4434, 0.2438, 0.8447], ["Sn", "2a", 0, 0, 0], ["O", "4e", 0.0884, 0.2409, 0.8649], ["O", "4e", 0.2393, 0.7288, 0.9532], ["O", "4e", 0.387, 0.0911, 0.1645], ["H", "4e", 0.0565, 0.7425, 0.7349], ["H", "4e", 0.1575, 0.5627, 0.9314], ["H", "4e", 0.5003, 0.18, 0.1213]], "relaxed_in": "r²SCAN", "starting_structure": "a measured one from the Crystallography Open Database"}, "values": {"electronic_permittivity": 2.55, "refractive_index": 1.6, "principal_refractive_indices": [1.588, 1.594, 1.61], "birefringence": 0.022, "reflectance_below_the_gap": 0.053, "electronic_polarisability_Å3_per_formula_unit": 10.3, "electronic_permittivity_tensor": [[2.59, 0, -0.02], [0, 2.54, 0], [-0.02, 0, 2.53]], "born_charges_e": [{"site": "Li", "mean": 1.02, "tensor": [[1.06, -0.1, 0.06], [-0.02, 0.94, -0.09], [0, -0.12, 1.06]]}, {"site": "Sn", "mean": 3.76, "tensor": [[3.91, -0.14, 0.08], [-0.02, 3.74, -0.11], [-0.19, 0.01, 3.62]]}, {"site": "O1", "mean": -1.46, "tensor": [[-1.25, -0.15, 0.21], [-0.17, -1.57, 0.2], [0.14, 0.19, -1.55]]}, {"site": "O2", "mean": -1.57, "tensor": [[-1.54, 0.19, 0.12], [0.1, -1.72, -0.18], [0.11, -0.18, -1.45]]}, {"site": "O3", "mean": -1.44, "tensor": [[-1.68, -0.21, -0.13], [-0.14, -1.21, -0.13], [-0.18, -0.17, -1.42]]}, {"site": "H1", "mean": 0.48, "tensor": [[0.31, 0.02, -0.08], [0.04, 0.31, 0.1], [0.08, 0, 0.83]]}, {"site": "H2", "mean": 0.54, "tensor": [[0.23, 0.06, 0.03], [0.15, 1.01, 0.22], [0.03, 0.12, 0.39]]}, {"site": "H3", "mean": 0.54, "tensor": [[0.91, 0.26, -0.25], [0.15, 0.37, -0.07], [-0.1, -0.02, 0.35]]}]}, "ground_state": {"method": "r²SCAN", "program": "dft", "energy_above_hull_meV_per_atom": 0, "magnetic_order": "none"}, "run_times": {"this_property": ["HSE06 single point (30 atoms, 12 k-points): 11 s on 16 vCPUs (AMD EPYC).", "HSE06 DFPT permittivity and Born charges with their ground state (30 atoms, 12 k-points, further k-points of its own for the field's response): 62 s on 16 vCPUs (AMD EPYC).", "Together these used 19 vCPU-minutes."]}}